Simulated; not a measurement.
{"formula": "Sc2SnGe", "space_group": "P2_1/m", "property": "relaxed structure and formation energy", "method": {"name": "r²SCAN", "program": "dft", "known_error": "On alloys and other crystals with few anions or none in our tests, it missed measured formation enthalpies by 0.05 eV per atom and volumes by 1.5% on average. Its competing phases and elements may have used any of our builds. Put on one zero, their energies agreed within 0.13 meV per atom in nine of ten, but about one magnetic run in fifty ended in another state."}, "notes": ["A learned potential took the relaxation's first steps, and DFT finished it. No distortion of lower symmetry was looked for, except any that an order of spins or orbitals brings, so the crystal may be unstable against one.", "The values with spin–orbit coupling rest on a further run, with no atom moved. All the others leave it out.", "The hull is built from a list of measured and predicted phases of these elements, in the same method. Most of those were relaxed by a learned potential and then loosely by DFT, which in a few left the potential's cell as it was.", "In our tests the cohesive energies of 22 transition metals missed by 0.4 eV per atom on average, and a compound carries its elements' errors in proportion.", "The states at the Fermi level are averaged over about 0.1 eV.", "A label such as Sc1 counts that element's sites, in the structure's order.", "The formation energy is relative to hcp Sc (ferromagnetic in r²SCAN, unlike the real metal; the moments lower that metal by about 40 meV per Sc atom), grey Sn and diamond Ge.", "Our list of phases has no other structure of this formula, so none was compared.", "r²SCAN puts grey tin, the reference for Sn, about 0.1 eV per atom too far below white tin, the metal (against the real difference in Mehl et al., arXiv:2010.07168). So a metal's formation energy can be about 0.1 eV too high for each Sn atom, as our fit to measured intermetallics also finds, with a wide scatter. That changes its energy above the hull only where elemental Sn is a competing phase."], "values": {"formation_energy_eV_per_atom": -0.754, "energy_above_hull_meV_per_atom": 40, "cohesive_energy_eV_per_atom": 4.55, "band_gap_eV": 0.0, "states_at_fermi_level_per_eV_per_atom": 0.48, "unenhanced_sommerfeld_coefficient_mJ_per_K2_per_mol_of_atoms": 1.13, "density_g_per_cm3": 5.45, "volume_Å3_per_atom": 21.41, "magnetic_order": "none", "formation_energy_with_spin_orbit_eV_per_atom": -0.755, "band_gap_with_spin_orbit_eV": 0.0, "states_at_fermi_level_with_spin_orbit_per_eV_per_atom": 0.48, "dimensions_of_bonding": 3, "is_polar": false, "nearest_neighbours_Å": {"Sc–Ge": 2.79, "Sn–Ge": 2.81}, "neighbours": {"Sc1": "3 Ge (2 at 2.80 and 1 at 3.23 Å), 4 Sn (1 at 2.90, 2 at 2.97 and 1 at 3.10 Å) and 2 Sc at 3.36 Å", "Sc2": "4 Ge (1 at 2.79, 2 at 2.80 and 1 at 3.32 Å), 3 Sn (2 at 2.96 and 1 at 3.13 Å) and 4 Sc (2 at 3.52 and 2 at 3.59 Å)", "Sn": "2 Ge at 2.81 Å and 7 Sc at 2.90 to 3.13 Å", "Ge": "7 Sc (5 at 2.79 to 2.80 and 2 at 3.23 to 3.32 Å) and 2 Sn at 2.81 Å"}, "shortest_distances_of_other_pairs_Å": {"Sn–Sn": 3.91, "Ge–Ge": 3.91}, "lowest_mixture_of_other_formulas": [{"formula": "ScGe", "space_group": "Cmcm", "share_of_atoms": 0.5, "formation_energy_eV_per_atom": -0.895, "structure_is_from": "the Materials Project"}, {"formula": "ScSn", "space_group": "I4_1/amd", "share_of_atoms": 0.5, "formation_energy_eV_per_atom": -0.695, "structure_is_by_analogy": true}], "energy_above_that_mixture_meV_per_atom": 40}, "structure": {"cell": {"a": 5.678, "b": 3.911, "c": 8.12, "beta": 108.23}, "sites": [["Sc", "2e", 0.1804, 0.25, 0.4213], ["Sc", "2e", 0.7208, 0.25, 0.9437], ["Sn", "2e", 0.6055, 0.25, 0.2959], ["Ge", "2e", 0.106, 0.25, 0.7992]], "relaxed_in": "r²SCAN", "before_relaxation": {"source": "a calculated one from the Alexandria database", "space_group": "P2_1/m", "cell": {"a": 5.695, "b": 3.934, "c": 8.131, "beta": 108.19}, "sites": [["Sc", "2e", 0.178, 0.25, 0.4217], ["Sc", "2e", 0.7201, 0.25, 0.944], ["Sn", "2e", 0.6032, 0.25, 0.2965], ["Ge", "2e", 0.1065, 0.25, 0.7996]]}}, "notes_on_the_results": {"notes": ["No lower state came from starting with parallel or opposed spins."]}, "run_times": {"relaxation_and_ground_state": ["The learned potential PET-MAD, first guess at the structure, which DFT may not use (8 atoms): 16 s on 4 vCPUs (AMD EPYC).", "r²SCAN single point, 9 runs (8 atoms): from 9 s (60 k-points, spin-polarised) to 29 s (200 k-points, spin-polarised, light settings) on 4 vCPUs (AMD EPYC), summing to 2.5 min.", "r²SCAN single point, 3 runs: from 9 s (8 atoms, 560 k-points) to 11 s (16 atoms, 108 k-points, spin-polarised, light settings) on 16 vCPUs (AMD EPYC), summing to 31 s.", "r²SCAN relaxation (8 atoms, 240 k-points, 5 steps): 10 s on 16 vCPUs (AMD EPYC).", "r²SCAN single point with band energies (8 atoms, 270 k-points, bands at 366 k-points): 12 s on 16 vCPUs (AMD EPYC).", "r²SCAN single point with density of states (8 atoms, 120 k-points, 960-point k-mesh for the density of states): 7 s on 16 vCPUs (AMD EPYC).", "r²SCAN+SOC single point with density of states (8 atoms, 120 k-points, 960-point k-mesh for the density of states): 26 s on 16 vCPUs (Intel Xeon).", "Together these used 34 vCPU-minutes."]}}